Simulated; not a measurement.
{"material": "amorphous Al₆₀Hf₃₁Ta₉ oxide", "nominal_atomic_percent": {"Al": 21.86, "Hf": 11.29, "O": 63.57, "Ta": 3.28}, "how_its_cells_were_made": "The learned potential PET-MAD-S 1.6 cooled 6 melts of about 97 atoms (starting temperature 4000 to 4500 K) at 88 to 99 K/ps, with its pressure corrected to DFT's, to 45% of their starting temperature, and then to 300 K in a few ps. VASP, in r²SCAN+rVV10 without spin, then relaxed each glass's atoms and volume at 0 K. Springs kept the hot anions from pairing. So fast a quench leaves more disorder than a real glass has, and the composition may really crystallise or unmix.", "cell": "Number 5 of 6. One cell's values scatter about the glass's.", "atoms_in_the_cell": {"Al": 21, "Hf": 11, "O": 61, "Ta": 3}, "structure": {"method": "A learned potential's quench, last relaxed in r²SCAN+rVV10 by our DFT code.", "cubic_cell_side_angstrom": 10.418, "positions_angstrom": {"Al": [[8.05, 3.54, 9.95], [8.88, 0.46, 5.62], [9.41, 7.96, 4.3], [9.73, 9.93, 2.79], [9.16, 7.77, 1.01], [1.42, 9.52, 5.2], [6.59, 7.24, 3.21], [0.86, 7.15, 9.17], [3.78, 2.81, 2.18], [6.61, 1.92, 1.6], [9.48, 3.53, 5.57], [10.32, 4.89, 0.53], [4.29, 0.35, 5.78], [1.47, 3.81, 3.35], [4.07, 7.91, 5.78], [8.12, 6.16, 6.02], [1.55, 0.82, 2.31], [6.89, 5.39, 1.13], [9.75, 0.91, 0.42], [1.21, 1.39, 6.88], [4.99, 3.72, 10.03]], "Hf": [[2.93, 1.05, 9.83], [1.11, 3.96, 8.39], [1.48, 6.22, 6.09], [4.64, 4.86, 6.87], [6.52, 2.74, 4.54], [6.77, 6.77, 8.52], [3.8, 8.41, 8.51], [3.06, 5.95, 0.74], [4.1, 5.68, 3.75], [9.11, 3.11, 2.66], [6.71, 9.19, 0.52]], "O": [[2.36, 2.24, 3.01], [8.23, 8.06, 9.74], [2.94, 8.69, 4.59], [9.62, 0.46, 9.12], [0.42, 7.91, 5.31], [8.81, 9.71, 4.29], [2.55, 7.24, 9.71], [5.5, 8.12, 9.72], [1.97, 2.01, 8.39], [1.7, 4.73, 10.23], [7.59, 1.75, 3.08], [8.01, 4.04, 4.19], [5.2, 7.5, 4.38], [7.54, 7.18, 1.54], [7.93, 7.03, 4.45], [4.87, 3.62, 8.34], [5.01, 4.16, 4.95], [2.59, 9.75, 9.14], [1.9, 5.19, 4.32], [7.12, 10.13, 9.12], [4.69, 9.31, 6.73], [10.38, 6.68, 0.27], [7.36, 2.53, 8.6], [0.12, 0.13, 6.22], [5.76, 8.66, 2.31], [5.62, 1.53, 6.13], [2.57, 4.57, 7.11], [3.57, 6.22, 5.6], [3.22, 4.49, 2.31], [5.92, 5.65, 2.65], [2.53, 7.85, 6.98], [5.96, 0.5, 0.92], [9.76, 3.93, 9.52], [8.31, 2.11, 5.67], [4.87, 6.72, 7.71], [0.64, 5.92, 7.96], [3.86, 2.63, 0.44], [0.45, 4.06, 1.95], [8.9, 9.71, 1.12], [7.31, 5.31, 9.71], [4.69, 0.06, 4.1], [8.12, 7.55, 7.22], [7.86, 10.28, 6.89], [0.11, 8.51, 8.45], [0.23, 2.89, 6.82], [6.42, 3.47, 0.62], [4.78, 5.41, 0.12], [3.12, 10.28, 1.79], [8.57, 4.67, 1.35], [10.09, 1.2, 2.3], [8.46, 2.15, 0.67], [9.89, 8.06, 2.62], [6.8, 5.35, 6.86], [1.19, 1.04, 0.52], [2.53, 0.58, 5.96], [1.0, 10.06, 3.53], [9.66, 5.3, 5.88], [4.79, 0.91, 8.75], [3.39, 7.19, 2.33], [0.06, 3.07, 4.19], [5.34, 2.55, 2.83]], "Ta": [[4.02, 9.13, 2.98], [8.88, 9.35, 8.35], [6.45, 1.1, 7.95]]}}, "density": {"method": "The volume that VASP's r²SCAN+rVV10 gave after the learned potential's quench.", "known_error": "It was 4% from the measured density (root mean square) in 45 oxide glasses and dense films.", "g_per_cm3": 5.95}, "thermal_conductivity": {"method": "Calculated by the harmonic theory of Allen and Feldman, in r²SCAN+rVV10 without spin, by our plane-wave PAW DFT code. That relaxed the cell's atoms again at its volume, to 0.003 eV/Å, and found its force constants by perturbation theory, at 500 eV and Γ. They were interpolated to 4×4×4 wavevectors, with the long-ranged forces of the Born charges. A mode's diffusivity sums its couplings to the others by the heat flux, and we gave that sum's delta function a Gaussian's standard deviation of 1.4 meV, which is four spacings of the lower half of the modes. The modes have Bose–Einstein statistics, and the structure is frozen at every temperature. Anharmonicity, the long free paths of sound waves, any electrons' heat and a film's interfaces are left out.", "known_error": "It usually reads low, and it failed its check on films. For about 55 bulk oxide glasses at room temperature, it gave a median 0.8 of the measured value, and 0.65 to 1.1 for eight in ten. About a quarter of those were measured as diffusivities, which we multiplied by our own heat capacities. For 19 oxide and nitride films the median was 0.8 too, but that range was 0.5 to 1.6, and it predicted the changes between one laboratory's films no better than assuming none. In–Zn and In–Ga–Zn oxides read 0.45 to 0.75, and no oxide of Hf or Zr could be checked. Other temperatures are nearly unchecked, and the cold values can be much lower still, as Si₃N₄'s was at 100 K.", "at_300_k_w_per_m_k": 0.887, "along_x_y_and_z_at_300_k_w_per_m_k": [0.885, 0.882, 0.893], "by_temperature_w_per_m_k": {"100 K": 0.362, "150 K": 0.545, "200 K": 0.691, "250 K": 0.803, "300 K": 0.887, "400 K": 0.997, "500 K": 1.06, "600 K": 1.1}}, "dielectric_response": {"method": "Perturbation theory in r²SCAN+rVV10 by our DFT code, on a shifted 2×2×2 mesh, with the ions' part from the harmonic modes at Γ. One soft mode can dominate that part in a cell.", "known_error": "These weren't themselves checked against measurements. In 356 oxide cells both constants were a median 2% above those of a method in VASP, whose static constant erred by about 25% against measured oxides. That one was 1.6 to 1.8 times too high for five of nine films with much La or Zr, and only 0.4 to 0.6 of the four highest measured constants, those of Nb₂O₅, SrTa₂O₆, LaLuO₃ and a bismuth borate.", "electronic_dielectric_constant": 3.44, "static_dielectric_constant": 11.9, "mean_born_charges_e": {"Al": 2.92, "Hf": 4.73, "O": -2.11, "Ta": 5.21}}, "run_times": ["r²SCAN+rVV10 relaxation, perturbation theory with a field and Allen–Feldman sums in our DFT code (96 atoms): 535 s on 16 vCPUs (AMD EPYC)."]}